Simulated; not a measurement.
{"formula": "Ag4SiO4", "space_group": "P4_2/n", "property": "surface energy and band edges", "of": {"face": "(1 1 0)", "termination": "Ag, with O at 1.05 Å beneath it as cut"}, "method": {"name": "r²SCAN on a slab, with HSE06 for the band edges that are marked so", "program": "dft", "known_error": "In our tests on ten faces, ionisation energies were on average 0.4 eV off in HSE06 and 0.8 in r²SCAN, and up to 1.1 and 1.7 too low (MgO), and seven faces' affinities 0.3 and 0.4 eV off on average, and up to 0.9 and 1.2; the surface energy is untested."}, "notes": ["The slab is bare and stoichiometric. A learned potential (PET-OMat) chose its cut and starting positions, from which r²SCAN relaxed it, with its middle held. A reconstruction may have been missed.", "The remaining notes are on the crystal's structure and ground state.", "r²SCAN puts Cu's and Ag's filled d levels too high, so such a compound's gap is typically 0.8 to 1.5 eV too narrow, and can close."], "values": {"surface_energy_J_per_m2": 0.66, "ionisation_energy_eV": 4.75, "electron_affinity_eV": 3.78, "ionisation_energy_hse06_eV": 5.26, "electron_affinity_hse06_eV": 3.41, "gap_at_face_eV": 0.97, "tensile_surface_stress_averaged_over_directions_N_per_m": -0.8, "outer_atoms_move_out_from_slab_middle_A": {"Ag": -0.54}}, "structure": {"origin_choice": 2, "cell": {"a": 7.415, "c": 4.758}, "sites": [["Ag", "8g", 0.0733, 0.6389, 0.208], ["Si", "2a", 0.25, 0.25, 0.25], ["O", "8g", 0.0794, 0.1871, 0.0549]], "relaxed_in": "r²SCAN", "starting_structure": "a measured one from the Crystallography Open Database", "slab": {"atoms": 54, "thickness_A": 15.7, "surface_cell": {"a": 4.76, "b": 10.49, "gamma": 90.0}}}, "ground_state": {"method": "r²SCAN", "program": "dft", "energy_above_hull_meV_per_atom": 0, "magnetic_order": "none"}, "notes_on_the_results": {"notes": ["The cut breaks 8.0 Ag–O (2.15 Å) bonds per nm², besides 12.0 Ag–Ag (3.06 to 3.10 Å) contacts, for the two new faces together."]}, "run_times": {"this_property": ["The learned potential PET-OMat, first guess at the structure, which DFT may not use (18 atoms): 10 s on 4 vCPUs (Intel Xeon).", "The learned potential PET-OMat, screening and relaxations of candidate slabs, 3 runs (at most 128 atoms): from 1.7 min (1 face) to 20 min (14 faces) on 16 vCPUs, summing to 26 min.", "r²SCAN relaxation in a fixed cell, 6 runs (cell with vacuum): from 24 s (36 atoms, 15 k-points, 6 steps) to 1.8 min (90 atoms, 9 k-points, 8 steps) on 16 vCPUs (AMD EPYC), summing to 4.7 min.", "r²SCAN single point, 8 runs (cell with vacuum): from 14 s (36 atoms, 12 k-points) to 1.7 min (90 atoms, 16 k-points) on 16 vCPUs (AMD EPYC), summing to 4.5 min.", "r²SCAN single point, 4 runs: from 23 s (18 atoms, 120 k-points) to 47 s (18 atoms, 160 k-points) on 4 vCPUs (AMD EPYC), summing to 2.1 min.", "r²SCAN single point with band energies, 3 runs (cell with vacuum): from 48 s (54 atoms, 18 k-points, bands at 18 k-points) to 2.1 min (90 atoms, 16 k-points, bands at 20 k-points) on 16 vCPUs (AMD EPYC), summing to 3.9 min.", "r²SCAN single point with band energies, 2 runs (18 atoms, bands at 1 k-point): 10 s (54 k-points) and 13 s (64 k-points) on 4 vCPUs (AMD EPYC).", "HSE06 single point with band energies (18 atoms, 54 k-points, bands at 2 k-points): 25 s on 16 vCPUs (AMD EPYC).", "HSE06 single point, 3 runs (cell with vacuum): from 68 s (36 atoms, 8 k-points) to 87 s (54 atoms, 4 k-points) on 16 vCPUs (AMD EPYC), summing to 4.0 min.", "Together these used 12 vCPU-hours.", "These runs were for 3 cuts of its faces together."]}}